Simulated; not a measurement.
{"formula": "LaAg2F11", "space_group": "Ibam", "property": "orbital make-up of the electronic states", "method": {"name": "r²SCAN, with Löwdin's projections of the states", "program": "our DFT code", "known_error": "In our tests on 61 crystals, our DFT code and VASP agreed within 0.05 eV on a centre and 1 point on a share nine times in ten, but another choice of orbitals often changes a share by 10 to 60% of itself, and typically moves a centre by 0.1 eV, or by 0.3 for an early metal's d and 0.7 for a metal's p."}, "notes": ["Our DFT code projects the states on free atoms' orbitals, made orthogonal by Löwdin's method, and our own script averages over energy, so counts and shares are approximate.", "A shell's centre is the mean energy of the middle 80% of its filled states, over all its element's atoms, and its marks are the means around their 10% and 90% points. Its count includes its share of the bonds, so a formally empty shell has one too.", "What a shell has below the lowest energy that is counted, as in the 2s bands of N, O and F, is left out, so its count can be short.", "Energies are from the valence-band top, and states are counted down to −12 eV. A shell may have gaps between its marks, so its centre is a mean and needn't be a level. Weight in a distant band can pull a mark far out, and the centre too.", "The shares of the highest filled and the lowest empty state are means over any states that are degenerate with them. Those within 0.3 eV can differ, since a flatter band nearby can outweigh that state.", "The rest of the states lies in shells that aren't named, such as most elements' outer s, or in no orbital, as between the atoms. Most metals' empty p shells aren't projected on, so their neighbours' counts and shares take in part of that weight.", "The d shell of La is wide enough to take in part of the neighbours' states, so its weight in the filled states can be too high.", "The f shell of La is empty in the free atom, so its count is mixed in from other states, and its weight in the filled states depends much on the projection.", "The remaining notes are on the crystal's structure and ground state.", "DFT overbinds the F₃⁻ ion. In our test of the free ion, F⁻ and F₂ bind by 1.03 eV in CCSD(T), but by 1.76 in r²SCAN and 1.24 in HSE06. So a crystal that holds it can seem more stable than it is, by about that difference for each ion. In our tests on three salts of Br₃⁻ and I₃⁻, which are measured from the solid halogens, r²SCAN and HSE06 differed by under 0.1 eV, against 0.6 to 0.7 for those of F₃⁻.", "In our tests on oxides and fluorides of Cu or Ag that is beyond divalent, the gap in r²SCAN was typically 45 to 65% narrower than HSE06's, which may itself be too wide."], "values": {"filled_shells": {"Ag 4d": {"electrons_per_atom": 8.8, "centre_eV": -3.79, "lower_mark_eV": -6.2, "upper_mark_eV": -1.2}, "La 5d": {"electrons_per_atom": 0.8, "centre_eV": -3.91, "lower_mark_eV": -6.2, "upper_mark_eV": -2.0}, "La 4f": {"electrons_per_atom": 0.2, "centre_eV": -3.08, "lower_mark_eV": -5.4, "upper_mark_eV": -1.6}, "F 2p": {"electrons_per_atom": 5.4, "centre_eV": -2.84, "lower_mark_eV": -5.4, "upper_mark_eV": -0.9}}, "shares_within_0.3_eV_of_the_valence_band_top_percent": {"F 2p": 63, "Ag 4d": 33, "the rest": 3}, "shares_within_0.3_eV_of_the_conduction_band_bottom_percent": {"F 2p": 46, "Ag 4d": 46, "La 5d": 3, "La 4f": 1, "the rest": 4}, "shares_of_the_highest_filled_state_percent": {"F 2p": 63, "Ag 4d": 34, "the rest": 2}, "shares_of_the_lowest_empty_state_percent": {"Ag 4d": 47, "F 2p": 43, "La 5d": 5, "La 4f": 2, "the rest": 4}}, "structure": {"cell": {"a": 8.658, "b": 9.954, "c": 10.583}, "sites": [["Ag", "8j", 0.1933, 0.2959, 0], ["La", "4a", 0, 0, 0.25], ["F", "4d", 0.5, 0, 0], ["F", "8j", 0.0991, 0.6497, 0], ["F", "16k", 0.1036, 0.1822, 0.1291], ["F", "16k", 0.2131, 0.0911, 0.3729]], "relaxed_in": "r²SCAN", "starting_structure": "a calculated one from the Alexandria database"}, "ground_state": {"method": "r²SCAN", "program": "our DFT code", "energy_above_hull_meV_per_atom": 85, "magnetic_order": "none"}, "run_times": {"this_property": ["Our DFT code, r²SCAN single point with density of states (28 atoms, 5×5×5 k-mesh, 9×9×9 k-mesh for the density of states): 61 s on 16 vCPUs (Intel Xeon)."]}}